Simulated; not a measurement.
{"formula": "ScFeC", "space_group": "Cmmm", "property": "magnetic ground state among collinear orders", "method": {"name": "r²SCAN", "program": "dft", "known_error": "On metals of V to Ni other than oxides and halides in our tests, it told rightly whether a magnet has a net moment or is an antiferromagnet in 82 of 96, made strong magnets' net moments 14% too large on average, and gave moments to 13 of 22 that have no magnetic order. Its competing phases and elements may have used any of our builds. Put on one zero, their energies agreed within 0.13 meV per atom in nine of ten, but about one magnetic run in fifty ended in another state."}, "notes": ["The moments are spins alone, and a site's is that within a sphere whose radius is about 0.4 of its atom's shortest bond.", "r²SCAN puts the magnetic metals Cr, Fe and Co too low in energy beside many of their compounds, so one that has been made can seem unstable, most of all where that element is among its competing phases.", "Plain r²SCAN's moments in the antiferromagnetic metals that we tested were about right where the measured ones are large, but 1 to 2 μB too high where those are about 2 μB or less. Plain r²SCAN also gives moments, small or large, to many metals that have no magnetic order."], "caution": "Some of these results are doubtful; see the notes after them.", "values": {"magnetic_order": "antiferromagnetic", "kind_of_order_is_decided_in_this_method": true, "net_moment_μB_per_formula_unit": 0.0, "site_moments_μB": {"Fe": [1.98, -1.98]}, "list_of_orders": [{"order": "the ground state's order (spins opposed in all of the Fe–Fe pairs at 2.38 Å, all at 3.12 Å, all at 3.83 Å and half at 3.98 Å)", "energy_meV_per_magnetic_atom": -87}, {"order": "spins opposed in all of the Fe–Fe pairs at 2.38 Å, all at 3.12 Å, all at 3.83 Å and all at 3.98 Å", "energy_meV_per_magnetic_atom": -82}, {"order": "spins opposed in none of the Fe–Fe pairs at 2.38 Å, none at 3.12 Å, all at 3.83 Å and half at 3.98 Å", "energy_meV_per_magnetic_atom": -76}, {"order": "spins opposed in all of the Fe–Fe pairs at 2.38 Å, all at 3.12 Å, all at 3.83 Å and none at 3.98 Å", "energy_meV_per_magnetic_atom": -64}, {"order": "parallel spins", "energy_meV_per_magnetic_atom": 0}]}, "structure": {"cell": {"a": 6.18, "b": 7.897, "c": 3.138}, "sites": [["Sc", "4i", 0, 0.2971, 0], ["Fe", "4h", 0.1957, 0, 0.5], ["C", "2a", 0, 0, 0], ["C", "2c", 0.5, 0, 0.5]], "relaxed_in": "r²SCAN", "starting_structure": "a calculated one from the Alexandria database"}, "ground_state": {"method": "r²SCAN", "program": "dft", "energy_above_hull_meV_per_atom": 161}, "notes_on_the_results": {"notes": ["By their coarse meshes of k-points, the list's energies can be several meV off.", "Spins are opposed in all of the Fe–Fe pairs at 2.42 Å and in all at 3.14 Å.", "This is the lowest state found from 19 collinear starts. The list's distances and energies, per Fe, are from rougher runs with fewer k-points, on the structure relaxed from parallel spins. With the two compared states relaxed and with the full k-points, this state lies 100 meV per Fe below parallel spins. The list leaves out further states, from −30 up.", "In its magnetic order, a distortion shifts atoms by up to 0.02 Å, which is averaged out in the structure that is given."]}}